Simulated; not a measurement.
{"formula": "Ba8Bi4O3", "space_group": "I4/mmm", "property": "band gap", "method": {"name": "HSE06, without phonons or spin–orbit coupling", "program": "dft", "known_error": "In our tests HSE06 closed several narrow gaps, of up to 0.3 eV, and an optical one of 0.75 eV. A zero can also be false where the real crystal has a lower symmetry."}, "notes": ["The calculation keeps the crystal's symmetry, so it could miss a gap that needs orbitals or charges to order, or atoms to pair."], "structure": {"cell": {"a": 5.167, "c": 39.312}, "sites": [["Ba", "4c", 0, 0.5, 0], ["Ba", "4d", 0, 0.5, 0.25], ["Ba", "4e", 0, 0, 0.0824], ["Ba", "4e", 0, 0, 0.3342], ["Bi", "4e", 0, 0, 0.1724], ["Bi", "4e", 0, 0, 0.434], ["O", "2a", 0, 0, 0], ["O", "4e", 0, 0, 0.2723]], "relaxed_in": "r²SCAN+rVV10", "starting_structure": "a calculated one from the Open Quantum Materials Database"}, "values": {"band_gap_eV": 0.0, "band_gap_with_spin_orbit_eV": null}, "ground_state": {"method": "r²SCAN+rVV10", "program": "dft", "energy_above_hull_meV_per_atom": 96, "band_gap_eV": 0.0, "band_gap_with_spin_orbit_eV": 0.0, "magnetic_order": "none"}, "notes_on_the_results": {"notes": ["HSE06 with spin–orbit coupling wasn't run, since so plain a metal would have no gap with it either."]}, "run_times": {"this_property": ["HSE06 single point with band energies (15 atoms, 49 k-points, bands at 9 k-points): 3.0 min on 32 vCPUs (AMD EPYC)."]}}